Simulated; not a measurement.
{"formula": "YP", "space_group": "Fm-3m", "property": "phonon-limited electrical resistivity", "method": {"name": "Harmonic phonons and their coupling to the electrons by linear response in r²SCAN, without spin–orbit coupling, and then the Boltzmann equation, whose result our own script scales to the converged plasma energy", "program": "dft", "known_error": "In our tests it gave 0.35 to 1.6 times the measured resistivities of 37 compounds, and typically 0.85 times."}, "notes": ["The mesh of phonons stands for a supercell 16 Å wide. The electrons' smearing of 0.4 eV, with which the phonons were calculated, can hide a weak charge-density wave. For the sums over the Fermi surface, the phonons and their coupling were interpolated onto a much denser mesh.", "The wire is a square one along an edge of the cubic cell, whose walls scatter every electron diffusely. Wires in other directions may differ: in our two tests on cubic metals, they gave up to 7% more in NiAl, and about twice as much in ReO₃.", "In our tests on 20 superconductors, λ in r²SCAN was typically 1.5 times the value inferred from experiment."], "caution": "Some of these results are doubtful; see the notes after them.", "structure": {"cell": {"a": 5.683}, "sites": [["Y", "4a", 0, 0, 0], ["P", "4b", 0.5, 0.5, 0.5]], "relaxed_in": "r²SCAN", "starting_structure": "a measured one from the Crystallography Open Database"}, "values": {"resistivity_300K_microohm_cm": 38, "resistivity_rise_300K_percent_per_K": 0.41, "resistivity_77K_microohm_cm": 2.7, "resistivity_of_8nm_wire_along_best_of_three_axes_300K_microohm_cm": 140, "current_weighted_mean_free_path_300K_nm": 28, "drude_lifetime_300K_fs": 45, "electronic_thermal_conductivity_by_wiedemann_franz_300K_W_per_m_K": 19, "plasma_energy_eV": 1.7, "root_mean_square_fermi_speed_1e6_m_per_s": 0.59, "states_of_both_spins_at_fermi_level_per_eV_per_atom": 0.07, "electron_phonon_coupling_lambda": 0.1, "transport_electron_phonon_coupling": 0.1, "phonon_energy_below_which_half_of_the_transport_coupling_lies_meV": 30, "phonon_energy_below_which_half_of_the_resistivity_at_77K_lies_meV": 30}, "ground_state": {"method": "r²SCAN", "program": "dft", "energy_above_hull_meV_per_atom": 0, "magnetic_order": "none"}, "notes_on_the_results": {"notes": ["In μΩ cm, the resistivity is 1207 times the transport coupling, λ_tr, over the square of the plasma energy in eV, times 0.89 for how fully 300 K excites the phonons, and times 0.98 for the rest: the current favours the states that scatter least, and the bands change within kT of the Fermi level. The rise with temperature and the value at 77 K are by Ziman's formula, which at 77 K lay 10 to 80% above the full Boltzmann equation in our tests.", "The mean free path isn't scaled to the converged plasma energy, and its convergence with the mesh for the Fermi surface wasn't checked. With an eighth of the points on the mesh for the Fermi surface, the resistivity comes out 2% lower, and the wire's differs by under 1%. The full mesh's density of states is within 3% of the converged one. The phonons' own mesh wasn't refined."]}, "run_times": {"this_property": ["r²SCAN single point (2 atoms, 6×6×6 k-mesh): 4 s on 4 vCPUs (AMD EPYC).", "r²SCAN relaxation, 2 runs (2 atoms, 2 steps): 6 s (2,000 k-points) and 7 s (17×17×17 k-mesh) on 4 vCPUs (AMD EPYC).", "r²SCAN DFPT electron–phonon coupling with its ground state, Boltzmann resistivity and Eliashberg equations (2 atoms, 12×12×12 k-mesh, 4×4×4 q-mesh, 30×30×30 fine k- and q-mesh): 2.2 min on 16 vCPUs (AMD EPYC).", "Together these used 36 vCPU-minutes."]}}